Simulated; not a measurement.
{"formula": "Ag2BO2F", "space_group": "Cmcm", "property": "Seebeck coefficient against doping and temperature", "of": {"carriers": "electrons"}, "method": {"name": "Boltzmann equation at a constant relaxation time, on r²SCAN's bands with spin–orbit coupling", "program": "The DFT code and BoltzTraP2 26.3.1", "known_error": "In our only tests with gaps over 1 eV in r²SCAN, on three oxides and TiCoSb, whose gaps reach 2.2 eV, it fell short of all 14 measured coefficients, typically by a third."}, "notes": ["BoltzTraP2 interpolated the bands from 106 k-points that symmetry leaves distinct, and misses further points near the edges by about 1 meV.", "Each mass is that of one parabolic band with as many electrons and the same conductivity or Seebeck coefficient.", "The values without an axis are for grains of all orientations side by side.", "While one sign of carrier conducts, the coefficient depends on how the relaxation time changes with energy, and not on its length. The second set of values has scattering in proportion to the density of states, which in doped crystals missed measurements by more, nearly always falling short, and sometimes had the wrong sign.", "The highest power factor is sought among the dopings of 10¹⁷ to 10²¹ per cm³ that give the coefficient the carriers' own sign, and leave the Fermi level within 0.5 eV of the gap.", "Doping only moves the Fermi level in the static crystal's bands, which is crude at 10²¹ per cm³. Phonon drag and polarons are left out, and whether the crystal can be so doped or so heated isn't calculated.", "The remaining notes are on the crystal's structure and ground state.", "r²SCAN puts Cu's and Ag's filled d levels too high, so such a compound's gap is typically 0.8 to 1.5 eV too narrow, and can close."], "caution": "Some of these results are doubtful; see the notes after them.", "values": {"net_doping_per_cm3": [1e+18, 1e+19, 1e+20, 1e+21], "seebeck_coefficient_microvolt_per_K": {"300 K": [-466, -272, -104, -25], "600 K": [-557, -360, -174, -50], "900 K": [-610, -412, -221, -74]}, "seebeck_coefficient_with_scattering_by_density_of_states_microvolt_per_K": {"300 K": [-417, -226, -74, -13], "600 K": [-508, -312, -134, -28], "900 K": [-561, -364, -176, -44]}, "seebeck_coefficient_by_axis_microvolt_per_K": {"a": {"300 K": [-466, -271, -104, -25], "600 K": [-556, -359, -173, -49], "900 K": [-608, -411, -220, -72]}, "b": {"300 K": [-466, -271, -104, -24], "600 K": [-556, -359, -173, -49], "900 K": [-609, -411, -220, -73]}, "c": {"300 K": [-468, -273, -106, -27], "600 K": [-559, -362, -177, -55], "900 K": [-614, -416, -225, -80]}}, "conductivity_over_relaxation_time_1e18_per_ohm_m_s": {"300 K": [0.037, 0.36, 3.6, 32], "600 K": [0.036, 0.36, 3.5, 32], "900 K": [0.035, 0.35, 3.4, 31]}, "conductivity_over_relaxation_time_by_axis_1e18_per_ohm_m_s": {"a": {"300 K": [0.044, 0.44, 4.3, 38], "600 K": [0.043, 0.43, 4.2, 37], "900 K": [0.042, 0.42, 4.1, 37]}, "b": {"300 K": [0.046, 0.45, 4.4, 39], "600 K": [0.044, 0.44, 4.4, 39], "900 K": [0.043, 0.43, 4.2, 38]}, "c": {"300 K": [0.02, 0.2, 2.0, 19], "600 K": [0.02, 0.2, 1.9, 19], "900 K": [0.019, 0.19, 1.9, 19]}}, "undoped_seebeck_coefficient_microvolt_per_K": {"900 K": -498}, "undoped_seebeck_coefficient_with_scattering_by_density_of_states_microvolt_per_K": {"900 K": -832}, "undoped_seebeck_coefficient_by_axis_microvolt_per_K": {"a": {"900 K": -599}, "b": {"900 K": -521}, "c": {"900 K": -278}}, "undoped_conductivity_over_relaxation_time_1e18_per_ohm_m_s": {"900 K": 0.00078}, "undoped_conductivity_over_relaxation_time_by_axis_1e18_per_ohm_m_s": {"a": {"900 K": 0.00088}, "b": {"900 K": 0.00095}, "c": {"900 K": 0.0005}}, "undoped_carriers_of_each_sign_per_cm3": {"900 K": 1.7e+16}, "fermi_level_above_the_conduction_band_bottom_eV": {"300 K": [-0.07, -0.01, 0.09, 0.42], "600 K": [-0.2, -0.08, 0.07, 0.41], "900 K": [-0.36, -0.17, 0.03, 0.4]}, "conductivity_mass_in_electron_masses": {"300 K": [0.77, 0.77, 0.79, 0.89], "600 K": [0.79, 0.79, 0.8, 0.89], "900 K": [0.81, 0.81, 0.82, 0.9]}, "seebeck_mass_in_electron_masses": {"300 K": [0.81, 0.81, 0.82, 0.83], "600 K": [0.82, 0.82, 0.82, 0.84], "900 K": [0.82, 0.82, 0.82, 0.85]}, "highest_power_factor_over_relaxation_time_1e10_W_per_m_K2_s": {"300 K": 4.0, "600 K": 11, "900 K": 20}, "doping_at_that_power_factor_per_cm3": {"300 K": 7e+19, "600 K": 2e+20, "900 K": 3e+20}, "seebeck_coefficient_at_that_power_factor_microvolt_per_K": {"300 K": -130, "600 K": -134, "900 K": -137}, "gap_of_these_bands_eV": 1.51}, "structure": {"cell": {"a": 10.255, "b": 6.359, "c": 5.528}, "sites": [["Ag", "8g", 0.2227, 0.0675, 0.25], ["B", "4c", 0, 0.6891, 0.25], ["O", "8g", 0.1177, 0.7819, 0.25], ["F", "4c", 0, 0.4713, 0.25]], "relaxed_in": "r²SCAN", "starting_structure": "a calculated one from the Alexandria database"}, "ground_state": {"method": "r²SCAN", "program": "dft", "energy_above_hull_meV_per_atom": 89, "magnetic_order": "none"}, "notes_on_the_results": {"notes": ["The bands have a gap of 1.51 eV, against a gap of 1.52 eV without spin–orbit coupling.", "Within 0.3 eV of their bottom, the conduction bands have minima at Γ (one valley).", "The undoped values hang on the gap, and the coefficient above all on the assumption that electrons and holes have the same relaxation time. At 900 K they hold only for a perfect crystal, since a real one's defects can outnumber so few carriers. At 900 K the coefficient can be tens of μV/K off, since the sums count no state over 18 kT from the Fermi level. At 300 and 600 K the gap is too wide for the sums to give them."]}, "run_times": {"this_property": ["r²SCAN+SOC single point with band energies, 3 runs (12 atoms, 48 k-points): from 5 s (bands at 9 k-points) to 58 s (bands at 70 k-points) on 16 vCPUs, summing to 74 s.", "BoltzTraP2, band interpolation and Boltzmann transport (12 atoms, 7 bands, 106 irreducible k-points): 6 s on 4 vCPUs (Intel Xeon).", "BoltzTraP2, band interpolation and search for valleys (12 atoms, 7 bands, 106 irreducible k-points): 2 s on 4 vCPUs (Intel Xeon).", "Together these used 20 vCPU-minutes."]}}